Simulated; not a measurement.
{"material": "amorphous Al₅₈Bi₄₂ oxide", "family": "optical oxide films and glasses", "design": {"base": "Al", "second": "Bi", "second_percent": 42, "third": null, "third_percent": 0, "fourth": null, "fourth_percent": 0}, "nominal_atomic_percent": {"Al": 23.2, "Bi": 16.8, "O": 60.0}, "method": "One cell of this glass, which learned potentials quenched from the melt and DFT then relaxed. One cell's values scatter about the glass's. Springs kept the hot anions from pairing. So fast a quench leaves more disorder than a real glass has, and the composition may really crystallise or unmix. VASP then calculated the cells in r²SCAN+rVV10 at one k-point, without spin. A cell counts as relaxed if no force is over 0.15 eV/Å. A learned potential proposes how the ions follow a strain or a field, and directions in which it slides are pinned. That can leave one cell's modulus a fifth too high. The moduli are Voigt's averages, an upper bound. Neighbours are counted within 1.32 times the cation's usual distance to its three nearest anions, and their means are over the cations. The mean bond length averages each kind of bond's median. The formation energy is from the elements' crystals and molecules, whose runs had their own cutoff and k-meshes, with no correction. The electrons' responses are plain r²SCAN's. The spectrum is of independent electrons on a finer mesh, with the empty bands raised by HSE06's shift. Tauc's line is fitted where α is 30,000 to 200,000 per cm, and no gap is given where it ends well below the cells' lowest transitions. The index is at 633 nm, from ε∞ in a finite field, with that spectrum's dispersion.", "check_against_measurements": {"summary": "Against measurements on dense films and bulk glasses of oxides and oxynitrides, this method's mean error, and its root-mean-square error in a change, were: density 1% low and 5% (45 cases); Young's modulus 18% low and 21% (29 cases); index 1% high and 3% (34 cases); dielectric constant κ 3% low and 37% (76 cases); Tauc gap 13% low and 23% (31 cases, and 1 with no value). Over amorphous materials of all sorts, they were 1% high and 2% for 50 bond lengths, and 1% high and 13% for 53 coordination numbers. No formation energy or thermal conductivity was compared.", "properties": {"density": {"bar": "met", "least_change_taken_as_resolved": "12%"}, "Young's modulus": {"bar": "missed, with an error in a change of 21% (23% among films), against a bar of 11% and 64% for predicting no change", "least_change_taken_as_resolved": "26%"}, "refractive index": {"bar": "missed, with an error in a change of 4.1% among films, against a bar of 3.5% and 19% for predicting no change", "least_change_taken_as_resolved": "7%"}, "dielectric constant κ": {"bar": "missed, with an error in a change of 37% (45% among films), against a bar of 15% and 90% for predicting no change", "least_change_taken_as_resolved": "57%"}, "Tauc gap": {"bar": "missed, with an error in a change of 23%, against a bar of 9% and 39% for predicting no change", "least_change_taken_as_resolved": "26%"}, "mean bond length": {"bar": "missed, with an error in a change of 2.7% among films, against a bar of 2% and 22% for predicting no change", "least_change_taken_as_resolved": "4%"}, "mean coordination number": {"bar": "missed, with an error in a change of 13% (15% among films), against a bar of 10% and 69% for predicting no change", "least_change_taken_as_resolved": "17%"}}}, "atoms_in_the_cell": {"Al": 23, "Bi": 17, "O": 60}, "density_g_per_cm3": 6.186, "youngs_modulus_gpa": 82.566, "mean_coordination": 4.825, "mean_bond_length_angstrom": 2.045, "formation_energy_ev_per_atom": -2.411, "bulk_modulus_gpa": 56.829, "shear_modulus_gpa": 32.82, "failures": [], "structure_from_the_learned_potential": {"cubic_cell_side_angstrom": 11.195, "positions_angstrom": {"Al": [[5.967, 1.321, 8.331], [6.371, 9.945, 11.134], [7.736, 4.412, 10.957], [9.134, 3.261, 4.215], [2.114, 10.123, 1.011], [7.208, 7.591, 4.586], [0.847, 8.726, 9.726], [0.528, 9.263, 6.99], [10.076, 10.584, 0.397], [8.916, 9.045, 9.074], [1.451, 3.028, 11.096], [3.727, 4.859, 1.098], [5.682, 9.345, 8.276], [9.396, 7.361, 6.991], [2.101, 5.753, 9.673], [3.228, 7.439, 7.222], [7.509, 1.375, 10.925], [6.255, 2.649, 5.271], [9.7, 2.575, 1.066], [10.582, 0.735, 5.625], [0.846, 1.114, 2.352], [2.532, 7.603, 2.966], [1.235, 2.811, 8.077]], "Bi": [[8.985, 2.476, 7.683], [3.154, 0.372, 9.268], [7.785, 0.361, 2.958], [8.215, 7.951, 1.128], [4.236, 1.645, 1.538], [0.586, 6.014, 5.808], [4.362, 9.591, 5.028], [4.265, 7.684, 10.675], [10.314, 5.328, 9.53], [4.127, 3.963, 7.749], [0.658, 4.892, 2.675], [6.974, 4.84, 2.544], [7.63, 10.865, 6.355], [10.441, 9.047, 3.844], [4.124, 5.391, 4.423], [2.161, 1.992, 5.054], [6.893, 6.148, 8.062]], "O": [[0.329, 10.332, 5.629], [5.458, 11.017, 7.55], [9.402, 4.155, 0.41], [2.941, 3.254, 0.86], [4.686, 1.91, 9.354], [8.475, 7.858, 3.383], [0.496, 10.936, 1.238], [2.115, 8.961, 10.918], [0.31, 2.433, 1.218], [2.871, 2.373, 7.268], [0.257, 1.272, 3.984], [7.858, 4.558, 9.231], [10.235, 4.608, 3.996], [1.611, 7.82, 6.591], [1.933, 3.979, 4.178], [3.689, 5.47, 10.65], [6.373, 9.158, 4.791], [1.67, 2.001, 9.681], [3.158, 0.235, 0.298], [6.983, 5.823, 0.519], [10.22, 5.793, 7.292], [10.448, 9.436, 10.272], [6.464, 0.324, 0.66], [10.81, 3.336, 8.672], [2.05, 4.545, 8.293], [9.258, 1.042, 0.218], [4.975, 4.233, 2.218], [6.579, 2.237, 6.951], [2.484, 9.23, 2.426], [7.811, 7.171, 6.196], [10.119, 8.842, 7.694], [2.565, 1.122, 2.713], [7.102, 2.921, 0.392], [8.614, 7.225, 8.769], [9.183, 10.716, 4.553], [0.999, 6.85, 3.54], [10.38, 7.608, 5.473], [6.17, 6.312, 3.917], [0.705, 6.956, 9.575], [0.57, 1.915, 6.566], [7.481, 1.217, 9.206], [3.624, 7.752, 4.372], [3.052, 6.206, 2.006], [3.769, 5.898, 6.524], [5.074, 9.877, 9.92], [5.82, 7.652, 9.102], [9.233, 9.864, 1.757], [9.358, 2.113, 5.472], [4.467, 8.69, 6.992], [1.064, 4.687, 10.753], [7.459, 3.735, 4.586], [7.486, 9.452, 7.945], [6.24, 1.199, 4.257], [7.976, 9.556, 10.518], [4.739, 3.547, 5.483], [6.28, 8.714, 1.197], [9.534, 0.409, 7.251], [1.397, 9.759, 8.411], [3.124, 7.128, 8.929], [9.013, 2.289, 2.686]]}}, "structure_relaxed_by_dft": {"cubic_cell_side_angstrom": 11.128, "positions_angstrom": {"Al": [[5.934, 1.328, 8.273], [6.347, 9.894, 11.066], [7.644, 4.406, 10.893], [9.029, 3.166, 4.165], [2.139, 10.094, 1.026], [7.181, 7.573, 4.521], [0.874, 8.677, 9.683], [0.561, 9.216, 6.953], [10.029, 10.551, 0.376], [8.887, 9.017, 8.999], [1.439, 3.011, 11.053], [3.732, 4.832, 1.082], [5.656, 9.298, 8.21], [9.342, 7.316, 6.942], [2.092, 5.718, 9.607], [3.236, 7.395, 7.175], [7.461, 1.391, 10.853], [6.118, 2.581, 5.203], [9.628, 2.561, 1.077], [10.529, 0.726, 5.604], [0.854, 1.12, 2.363], [2.531, 7.582, 2.939], [1.197, 2.775, 8.063]], "Bi": [[8.93, 2.484, 7.644], [3.157, 0.376, 9.211], [7.688, 0.225, 2.937], [8.203, 7.873, 1.062], [4.272, 1.669, 1.569], [0.592, 5.95, 5.767], [4.34, 9.586, 4.967], [4.265, 7.63, 10.638], [10.228, 5.314, 9.495], [4.103, 3.9, 7.732], [0.621, 4.871, 2.609], [6.971, 4.843, 2.564], [7.615, 10.842, 6.299], [10.437, 8.977, 3.803], [4.075, 5.362, 4.389], [2.164, 1.989, 5.039], [6.836, 6.107, 7.972]], "O": [[0.391, 10.286, 5.59], [5.399, 10.97, 7.498], [9.302, 4.153, 0.458], [2.925, 3.244, 0.878], [4.702, 1.93, 9.347], [8.457, 7.737, 3.302], [0.511, 10.896, 1.229], [2.117, 8.892, 10.904], [0.301, 2.452, 1.254], [2.846, 2.26, 7.308], [0.234, 1.268, 3.974], [7.808, 4.513, 9.168], [10.124, 4.521, 3.938], [1.617, 7.766, 6.549], [1.912, 3.982, 4.124], [3.698, 5.405, 10.553], [6.382, 9.168, 4.675], [1.635, 1.963, 9.665], [3.198, 0.238, 0.32], [6.911, 5.838, 0.499], [10.146, 5.728, 7.244], [10.411, 9.396, 10.204], [6.458, 0.327, 0.694], [10.713, 3.282, 8.717], [2.001, 4.506, 8.22], [9.215, 1.062, 0.178], [4.966, 4.207, 2.22], [6.509, 2.249, 6.889], [2.516, 9.234, 2.465], [7.76, 7.146, 6.134], [10.089, 8.791, 7.634], [2.57, 1.133, 2.743], [6.995, 2.922, 0.383], [8.567, 7.187, 8.71], [9.135, 10.578, 4.571], [0.979, 6.845, 3.488], [10.313, 7.544, 5.421], [6.119, 6.291, 3.915], [0.696, 6.92, 9.526], [0.513, 1.98, 6.531], [7.456, 1.223, 9.134], [3.609, 7.701, 4.355], [3.059, 6.195, 1.968], [3.793, 5.853, 6.511], [5.056, 9.83, 9.86], [5.797, 7.615, 9.038], [9.188, 9.833, 1.746], [9.218, 2.018, 5.419], [4.471, 8.642, 6.926], [1.063, 4.675, 10.715], [7.34, 3.653, 4.511], [7.453, 9.408, 7.872], [6.048, 1.143, 4.179], [7.947, 9.531, 10.438], [4.597, 3.456, 5.46], [6.259, 8.663, 1.192], [9.513, 0.396, 7.246], [1.426, 9.719, 8.375], [3.1, 7.105, 8.883], [8.892, 2.189, 2.651]]}}, "run_times": ["melt and quench on the learned potential PET-MAD-S 1.6, 5 runs (100 atoms): 4,340 to 6,376 s each on 4 vCPUs (AMD EPYC, Intel Xeon).", "r²SCAN+rVV10 relaxation in VASP, 6 runs (100 atoms): 264 to 499 s each on 16 vCPUs (AMD EPYC, Intel Xeon).", "r²SCAN response to a field in VASP, 3 runs (100 atoms): 919 to 3,512 s each on 16 vCPUs (AMD EPYC, Intel Xeon).", "r²SCAN response to a field in VASP (again, by damped steps, as the Born charges had missed their sum rule) (100 atoms): 1,968 s on 16 vCPUs (AMD EPYC).", "r²SCAN+rVV10 force constants in VASP, 2 runs (100 atoms): 418 to 558 s each on 16 vCPUs (AMD EPYC, Intel Xeon).", "r²SCAN+rVV10 elastic constants in VASP, 6 runs (100 atoms): 569 to 1,208 s each on 16 vCPUs (AMD EPYC, Intel Xeon).", "HSE06 levels in VASP, 4 runs (100 atoms): 149 to 296 s each on 16 vCPUs (AMD EPYC).", "r²SCAN optical spectrum in VASP, 4 runs (100 atoms): 370 to 685 s each on 16 vCPUs (AMD EPYC, Intel Xeon).", "r²SCAN response to a field in VASP (again, by damped steps, as the Born charges had missed their sum rule), with no result, 2 runs: 1,603 to 3,013 s each on 16 vCPUs (AMD EPYC, Intel Xeon).", "r²SCAN response to a field in VASP, with no result: 3,065 s on 16 vCPUs (AMD EPYC).", "melt and quench on the learned potential PET-MAD-S 1.6 (with VASP's single points, to correct its pressure) (100 atoms): 5,811 s on 4 vCPUs (AMD EPYC)."]}